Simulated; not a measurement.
{"formula": "Ge2S3", "space_group": "Pnma", "property": "electric field gradients and quadrupole couplings", "method": {"name": "r²SCAN+rVV10", "program": "dft", "known_error": "In our tests on 74 crystals, 83 quadrupole couplings of various elements lay typically 10% from the measured ones, and within 25% four times in five, though small ones can be far off."}, "notes": ["The gradients are for atoms at rest. Vzz is the tensor's principal value of largest size. A coupling is the size of eQVzz/h, for the isotope's tabulated quadrupole moment Q (Stone, IAEA, INDC(NDS)-0833, 2021). A site's number counts its element's sites in the structure's order."], "caution": "Some of these results are doubtful; see the notes after them.", "values": {"sites": {"Ge1": {"Vzz_1e21_V_per_m2": -9.57, "asymmetry": 0.41, "isotope": "73Ge", "quadrupole_coupling_size_MHz": 45.3, "highest_NQR_line_MHz": 7.45}, "Ge2": {"Vzz_1e21_V_per_m2": -1.84, "asymmetry": 0.29, "isotope": "73Ge", "quadrupole_coupling_size_MHz": 8.73, "highest_NQR_line_MHz": 1.45}, "S1": {"Vzz_1e21_V_per_m2": -5.19, "asymmetry": 0.42, "Vzz_axis": "at 63° to its shortest bond (to Ge)", "isotope": "33S", "quadrupole_coupling_size_MHz": 8.71, "highest_NQR_line_MHz": 4.48}, "S2": {"Vzz_1e21_V_per_m2": -5.53, "asymmetry": 0.56, "Vzz_axis": "at 65° to its shortest bond (to Ge)", "isotope": "33S", "quadrupole_coupling_size_MHz": 9.28, "highest_NQR_line_MHz": 4.88}, "S3": {"Vzz_1e21_V_per_m2": 5.43, "asymmetry": 0.94, "Vzz_axis": "at 31° to its shortest bond (to Ge)", "isotope": "33S", "quadrupole_coupling_size_MHz": 9.11, "highest_NQR_line_MHz": 5.18}}}, "structure": {"cell": {"a": 8.741, "b": 3.472, "c": 13.639}, "sites": [["Ge", "4c", 0.0546, 0.25, 0.1631], ["Ge", "4c", 0.1523, 0.25, 0.5518], ["S", "4c", 0.025, 0.25, 0.3962], ["S", "4c", 0.1759, 0.25, -0.0011], ["S", "4c", 0.2664, 0.25, 0.709]], "relaxed_in": "r²SCAN+rVV10", "starting_structure": "a guess, made by putting other elements into another crystal's structure, and relaxing or resizing it with learned potentials"}, "ground_state": {"method": "r²SCAN+rVV10", "program": "dft", "energy_above_hull_meV_per_atom": 83, "magnetic_order": "none"}, "notes_on_the_results": {"notes": ["By Löwdin's projections, S1's p orbital along the axis of Vzz holds 1.59 electrons, and the two across it 1.42 each on average; S2's p orbital along the axis of Vzz holds 1.60 electrons, and the two across it 1.43 each on average; S3's p orbital along the axis of Vzz holds 1.37 electrons, and the two across it 1.52 each on average. These counts move charge from anions to cations, so they compare only between sites with like neighbours, and to about 0.03 electron. In our tests an imbalance of under 0.2 electron followed the gradient poorly.", "Where the asymmetry is near 1, Vzz's sign and axis say little.", "The remaining notes are on the crystal's structure and ground state.", "At its size, the gap in r²SCAN+rVV10 is typically 20 to 40% too narrow, by our tests, and can be under half the real one."]}, "run_times": {"this_property": ["r²SCAN+rVV10 single point with electric field gradients (20 atoms, 96 k-points): 12 s on 16 vCPUs (AMD EPYC).", "r²SCAN+rVV10 single point (20 atoms, 96 k-points): 16 s on 16 vCPUs (AMD EPYC).", "Together these used 7.5 vCPU-minutes."]}}